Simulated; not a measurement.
{"fragment": "SiH2CH3", "formula": "SiCH5", "covered_by": "Si*, 12 in the cell, or 8.9 a nm²", "face": "Mo₃Si(110)", "about": "Part of a network of reactions for the thermal atomic layer deposition of Mo3Si on itself. The slab was cut from the crystal at rev-vdW-DF2's lattice (a = 4.891 Å), and is 6.7 Å thick, with its lowest 44% of atoms held and Si outermost. In rev-vdW-DF2 it had the lowest surface energy of 15 endings of 5 low-index faces that aren't polar, each in its smallest cell, at chemical potentials midway between those of the film's equilibria with its two neighbouring solids. In rev-vdW-DF2's tests of this slab with Cl, CO and an adatom, a finer k-mesh than the energies' moved an energy of adsorption by up to 0.008 eV (0.5%), a wider cell (where the site was the same) by 0.005 eV (0.3%), and more held layers by 0.05 eV (3.1%), where the percentages are of those energies' mean size.", "method": "Plane-wave PAW DFT in our DFT code. rev-vdW-DF2 made the structures and vibrations, from starts that learned potentials proposed, and r²SCAN+rVV10, optB88-vdW and RPBE are single points on those structures. optB88-vdW is close kin to rev-vdW-DF2, so their agreement shows little. RPBE has no dispersion, so it binds large fragments too weakly, to the slab and to each other. A star marks what is adsorbed. Energies are electronic, with no zero-point energy unless they say so. PET-MAD ran with D3 dispersion. The slab is Mo48Si24, with its lowest 32 atoms held, in a cell of 1.35 nm² by 25 Å, with a dipole correction. Its k-mesh is 2×2 shifted for structures and 3×3 shifted for energies, which are extrapolated from a Gaussian smearing of 0.2 eV. Each energy had a search for lower electronic states. rev-vdW-DF2's also tested for a magnet, and the other methods have spin only where it found one. In a bond or a structure the slab's atoms are marked (s) and the layer's (l), and z is from the slab's highest atom under the layer alone. Atoms count as bonded within 1.22 times the sum of their covalent radii plus 0.1 Å, and hollows of different stacking aren't told apart. Wavenumbers are with the slab held still, so by the reduced mass the stretch of a bond to one of its atoms is too low, by up to about half where that atom is much the lighter. The layer is held still too, so the stretch of a heavy atom's bond to one of its light atoms can be several times too low. The layer serves as the surface. Its atoms stay near their places in the lowest arrangement found in which all touch the slab, and none of the slab's moves by over about 1.8 Å. Each energy is taken against that layer alone. Whatever the equation names is added to the whole layer. Whether such a layer would form, or last at a process's temperature, isn't tested here.", "the_layer_alone_in_rev-vdW-DF2": {"copies_by_their_bonds": {"Si to 3 Mo and 2 Si": 6, "Si to 2 Mo and 2 Si": 4, "Si to 3 Mo and 1 Si": 2}, "contacts_of_bonding_length_between_copies": {"Si–Si": 9}}, "known_errors": ["Against 9 binding energies of H, O and small molecules on Ru, Rh and Ir, derived from measurements, the mean absolute error was 0.33 eV (29% of the mean size) in rev-vdW-DF2, 0.49 (43%) in r²SCAN+rVV10, 0.33 (29%) in optB88-vdW and 0.29 (25%) in RPBE. In rev-vdW-DF2, all of them were too strong. RPBE's error is mostly that of NH₃ and two alkanes, which it binds too weakly or not at all. In rev-vdW-DF2, 7 differences between them of over 0.2 eV (0.61 on average) were 25% off, and 100% had the right sign. So rev-vdW-DF2 missed our pass mark (0.2 eV and 25%, with differences under 50% off and 85% right in sign). Trends between faces are barely tested. No measured case had a halogen, a precursor or a large ligand, or was on Mo or a compound.", "That check is of clean faces. Among spectators only two values were checked, water's binding among O on Ru and CO's barrier to burning among O on Rh (with 0.44 of a layer, against the measured 0.5), and the mean absolute error was 0.18 eV (20% of the mean size) in rev-vdW-DF2, 0.33 (37%) in r²SCAN+rVV10, 0.18 (21%) in optB88-vdW and 0.27 (30%) in RPBE. These are too few for a pass.", "A lower arrangement may exist. A fragment that is no step's reactant has seldom had such a start.", "Of 161 random states and tops on covered faces, a search twice as long from another seed found one lower by over 0.1 eV for 29 (18%), by 1.12 eV at most, and only a higher one for 25. It found one for 1 of the 2 that had none.", "In 14 random cases with no spin in the narrower cells, VASP's r²SCAN+rVV10 gave the saddles' heights over their two ends within 0.008 eV of this program's on average (1.0% of their mean size), and 0.04 eV at worst."], "search": "The learned potential PET-MAD relaxed 40 starts, and then 16 changes to the lowest. Another learned potential relaxed the lowest again, with more starts. DFT relaxed 5 of the proposed structures.", "reaction": "CH4(g) + SiH4(g) → SiH2CH3* + 1.5 H2(g)", "its_energy_eV": {"covered": {"rev-vdW-DF2": -0.62, "r²SCAN+rVV10": -0.73, "optB88-vdW": -0.64, "RPBE": -0.07, "range": "0.66 eV, 128% of their mean size (0.11 eV without RPBE)", "signs": "agree"}, "clean": {"rev-vdW-DF2": -1.08, "r²SCAN+rVV10": -1.2, "optB88-vdW": -0.9, "RPBE": -0.41}}, "rise_from_the_clean_face_eV": {"rev-vdW-DF2": 0.46, "r²SCAN+rVV10": 0.46, "optB88-vdW": 0.26, "RPBE": 0.33, "range": "0.20 eV, 53% of their mean size (0.20 eV without RPBE)", "signs": "agree"}, "in_rev-vdW-DF2": {"bonded": "Si to 1 Si", "bonded_on_the_clean_face": "Si to 2 Mo and 2 Si; H to 1 Mo (×2)", "bonds_to_the_slab_Å": {"Si5–Si(l)": [2.35]}, "own_bonds_Å": {"C1–H2": 1.1, "C1–H3": 1.1, "C1–H4": 1.1, "C1–Si5": 1.88, "Si5–H6": 1.5, "Si5–H7": 1.5}, "bader_charge_e": 0.25, "bader_charges_e": {"C1": -0.72, "H2": 0.02, "H3": 0.03, "H4": 0.02, "Si5": 2.2, "H6": -0.65, "H7": -0.65}, "work_function_eV": {"the_layer_alone": 4.97, "with_it": 4.62}, "wavenumbers_cm-1": "40 54 68 146 157 281 425 582 648 690 834 858 903 1234 1401 1405 2123 2134 2944 3021 3025", "structure_Å": "C1 0.00 0.00 4.40; H2 0.18 -0.29 5.44; H3 -0.64 0.89 4.39; H4 -0.54 -0.82 3.90; Si5 1.64 0.34 3.55; H6 2.43 1.37 4.29; H7 2.47 -0.90 3.42; Si(l) 1.36 1.22 1.38"}, "run_times": ["a search for a fragment's layers with the learned potential PET-MAD (104 atoms): 2,033 s on 16 vCPUs (AMD EPYC).", "anneals by molecular dynamics, and relaxations with a learned potential, and not DFT (84 atoms): 94 s on one shared H100.", "relaxations with a learned potential, and not DFT, 2 runs (84 to 91 atoms): 1 to 13 s each on one shared H100.", "rev-vdW-DF2 relaxation of a slab in our DFT code, 9 runs (84 to 91 atoms): 54 to 729 s each on 16 vCPUs (AMD EPYC, Intel Xeon).", "rev-vdW-DF2 single point on a slab in our DFT code, with a search for lower electronic states, 4 runs (84 to 91 atoms): 22 to 969 s each on 16 vCPUs (AMD EPYC, Intel Xeon).", "a search for a fragment's poses with the learned potential PET-MAD (91 atoms): 133 s on 16 vCPUs (AMD EPYC).", "r²SCAN+rVV10 single point on a slab in our DFT code, with a search for lower electronic states, 2 runs (84 to 91 atoms): 233 to 261 s each on 16 vCPUs (Intel Xeon).", "optB88-vdW single point on a slab in our DFT code, with a search for lower electronic states, 2 runs (84 to 91 atoms): 70 to 151 s each on 16 vCPUs (Intel Xeon).", "RPBE single point on a slab in our DFT code, with a search for lower electronic states, 2 runs (84 to 91 atoms): 61 to 77 s each on 16 vCPUs (Intel Xeon).", "rev-vdW-DF2 force constants of an adsorbate by finite differences in our DFT code, 2 runs (91 atoms): 353 to 382 s each on 16 vCPUs (AMD EPYC, Intel Xeon)."]}